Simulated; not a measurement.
{"material": "rutile TiO₂ with 1 Zn for Ti and 1 interstitial Zn in 8 formula units, in the lowest arrangement found, stress-free", "wanted": "its energy against competing phases", "series": ["rutile TiO₂ with 1 M for Ti and 1 interstitial M in 8 formula units, in the lowest arrangement found, stress-free: M changes", "rutile TiO₂ with 1 Zn for Ti in 8 formula units, made neutral, in the lowest arrangement found, stress-free: what makes it neutral changes", "rutile TiO₂ with n times 1 Zn for Ti and 1 interstitial Zn, in the lowest arrangement found, stress-free: the share changes"], "method": "Plane-wave PAW DFT in VASP 6.6.1 (a patched build, r10 and r13), at 0 K and without spin, in a neutral periodic cell, Ti₇Zn₂O₁₆. It has a cutoff of 600 eV, mostly the GW potentials, a correction for Pulay stress, and 16 k-points, moved a quarter of a step off Γ. The learned potential PET-MAD relaxed all 3 distinct arrangements of the added and missing atoms. It then searched for distortions from 40 shaken starts, and PBEsol relaxed its lowest 3 minima and went on from the lowest. Each functional relaxed the atoms and the lattice itself, and went on downhill wherever a vibration at Γ was unstable, alone or with a strain, whose stiffness was taken from the learned potential. So only distortions with this cell's period were tried. PBEsol had put 2 other forms of the rutile cell, with up to 7.5% less volume, within 3 meV per formula unit of its own, so r²SCAN+rVV10 and the LDA then relaxed them too. That gave no minimum of this phase over 0.5 meV per formula unit below the one that each functional already had, which may be such a form itself. Since the functionals then had different forms of the rutile cell, PBEsol relaxed another functional's form too. That gave no minimum of this phase over 0.5 meV per formula unit below the one that each functional already had, which may be such a form itself. Each other phase has its own search and relaxations, in a cell and on a k-mesh of its own. HSE06's energies are for the r²SCAN+rVV10 structures, as PBEsol's on a fine k-mesh plus the hybrid's change from it on a coarse one.", "definitions": "A formula unit is that of the undoped host, TiO₂, with its share of any added or missing atoms. Energies have no zero-point or thermal part, and no surfaces. A cell's framework is the bonds of the cations on Ti's sites, up to 1.3 times each one's mean length. The cell counts as its phase while it keeps most of the ideal framework's bonds, gains few others, and keeps roughly its shape, so it may be tilted, distorted, or rebuilt around a dopant. Coordinations are Hoppe's effective ones.", "known_errors": ["Against measurements, where the first method is judged by marks that were set beforehand.", "The enthalpy from undoped rutile to anatase, brookite and α-PbO₂-type TiO₂, in r²SCAN+rVV10, PBEsol, the LDA and HSE06: 3 changes are off by 169%, 287%, 240% and 305% of their mean size (mark 50%); the sign is right in 0, 0, 0 and 0 of 3 (mark 100%). That misses.", "Every method here puts undoped anatase, brookite and α-PbO₂-type TiO₂ below rutile, though all three are measured to lie above it.", "In four cases, finer k-meshes moved these energies by up to 1.5 meV per formula unit (6% of that difference), and HSE06's by up to 4 meV (1% of that one).", "A doped cell is one arrangement, and not an average over them. So the arrangement, and the cell's shape, can decide the sign of a change, and of a trend with the share.", "The learned potential slightly favours polar forms. Of the first 135 cells that were searched again from another seed, two ended lower, by 1 and 4 meV per formula unit. "], "doubts": ["Some of these results are doubtful; see the notes after them."], "the anatase phase's energy over the rutile one's, in meV per formula unit": {"r²SCAN+rVV10": 2.0, "PBEsol": -42.0, "LDA": -20.4, "HSE06": -72.7, "methods_agree_on_the_sign": "no"}, "changes": {"from": "rutile TiO₂, stress-free", "the anatase phase's energy over the rutile one's, in meV per formula unit": {"r²SCAN+rVV10": 6.3, "PBEsol": 20.8, "LDA": 14.2, "HSE06": 18.6, "methods_agree_on_the_sign": "yes"}}, "each_phase_in_r²SCAN+rVV10": {"rutile": {"space_group": "P1", "a_b_c_A": [4.615, 4.786, 2.955], "volume_per_formula_unit_A3": 32.63, "mean_bond_A_and_coordination": {"Ti": [1.945, 5.5], "Zn": [2.0, 4.6]}, "framework's_bonds": {"ideal": 48, "lost": 0, "new": 0}, "largest_shift_from_an_ideal_site_A": 0.47, "HSE06_gap_eV": 3.65}, "anatase": {"space_group": "P1", "a_b_c_A": [3.905, 3.812, 9.423], "volume_per_formula_unit_A3": 35.07, "mean_bond_A_and_coordination": {"Ti": [1.946, 5.7], "Zn": [2.033, 5.3]}, "framework's_bonds": {"ideal": 48, "lost": 0, "new": 0}, "largest_shift_from_an_ideal_site_A": 0.53, "HSE06_gap_eV": 3.6}}, "notes_on_the_results": {"doubts": ["The rutile cell ends in another form in PBEsol than in r²SCAN+rVV10 and the LDA, so their values are for different structures, in which some distances differ by about 0.9 Å or more, even at one volume.", "The functionals end in different forms of the rutile cell, whose framework's bonds number 48 in r²SCAN+rVV10, 44 in PBEsol and 48 in the LDA."]}, "run_times": ["a search with the learned potential PET-MAD, 2 runs (25 atoms): 133 to 219 s each on 16 vCPUs (AMD EPYC).", "PBEsol relaxation in VASP, 10 runs (25 atoms): 162 to 1,271 s each on 16 vCPUs (AMD EPYC, Intel Xeon).", "PBEsol forces on displaced atoms in VASP, 30 runs (25 atoms): 797 to 1,974 s each on 16 vCPUs (AMD EPYC, Intel Xeon).", "r²SCAN+rVV10 relaxation in VASP, 15 runs (25 atoms): 1,056 to 2,801 s each on 16 vCPUs (AMD EPYC, Intel Xeon).", "PBEsol permittivity and Born charges by perturbation theory in VASP, 4 runs (25 atoms): 564 to 1,562 s each on 16 vCPUs (AMD EPYC).", "r²SCAN+rVV10 forces on displaced atoms in VASP, 28 runs (25 atoms): 578 to 1,669 s each on 16 vCPUs (AMD EPYC, Intel Xeon).", "r²SCAN+rVV10 forces on a crystal that slides across the grid in VASP, 9 runs (25 atoms): 257 to 1,695 s each on 16 vCPUs (AMD EPYC, Intel Xeon).", "LDA relaxation in VASP, 6 runs (25 atoms): 325 to 1,241 s each on 16 vCPUs (AMD EPYC, Intel Xeon).", "LDA forces on displaced atoms in VASP, 14 runs (25 atoms): 116 to 1,465 s each on 16 vCPUs (AMD EPYC, Intel Xeon).", "r²SCAN+rVV10 relaxation under constant forces in VASP, 8 runs (25 atoms): 810 to 2,303 s each on 16 vCPUs (AMD EPYC, Intel Xeon).", "r²SCAN+rVV10 levels on a fine mesh in VASP (25 atoms): 570 s on 16 vCPUs (AMD EPYC).", "PBEsol relaxation under constant forces in VASP, 2 runs (25 atoms): 298 to 325 s each on 16 vCPUs (AMD EPYC).", "PBEsol levels on a fine mesh in VASP, 3 runs (25 atoms): 264 to 352 s each on 16 vCPUs (AMD EPYC).", "LDA permittivity and Born charges by perturbation theory in VASP (25 atoms): 1,608 s on 16 vCPUs (AMD EPYC).", "LDA relaxation under constant forces in VASP, 2 runs (25 atoms): 388 to 557 s each on 16 vCPUs (AMD EPYC).", "LDA levels on a fine mesh in VASP (25 atoms): 177 s on 16 vCPUs (AMD EPYC).", "HSE06 single point in VASP, 2 runs (25 atoms): 670 to 983 s each on 32 vCPUs (AMD EPYC).", "dielectric-dependent hybrid single point in VASP (25 atoms): 560 s on 32 vCPUs (AMD EPYC).", "r²SCAN+rVV10 permittivity and Born charges in finite fields in VASP (25 atoms): 1,953 s on 32 vCPUs (Intel Xeon)."]}